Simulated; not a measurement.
{"formula": "Ba2TiO4", "space_group": "P2_1/c", "property": "relaxed structure and ground state", "method": {"name": "AM05", "program": "VASP 6.6.1", "in_general": "The crystal is relaxed with density functional theory in VASP, a plane-wave PAW code, using AM05, a GGA functional, with spin. DFT starts from a learned potential's guess (PET-MAD or PET-OMat) where that lies near the starting structure, and from the starting structure too where the guess goes far. A few collinear magnetic orders are tried wherever a moment survives, and the relaxation keeps the starting symmetry unless such an order lowers it. All this is at 0 K, for perfectly ordered crystals, without zero-point energy, spin–orbit coupling, a Hubbard U or long-range dispersion forces. VASP gives the energies, forces and stresses, and our own optimiser moves the atoms and the cell, with the stress corrected for the finite cutoff."}, "values": {"volume_Å3_per_atom": 17.59, "density_g_per_cm3": 5.21, "band_gap_eV": 4.33, "least_direct_gap_eV": 4.45, "magnetic_order": "none"}, "structure": {"cell": {"a": 6.137, "b": 7.645, "c": 11.814, "beta": 117.33}, "sites": [["Ba", "4e", 0.0236, -0.0026, 0.3005], ["Ba", "4e", 0.3046, 0.1607, 0.0729], ["Ti", "4e", 0.3443, 0.7195, 0.0833], ["O", "4e", 0.1408, 0.6755, 0.6366], ["O", "4e", 0.2653, 0.6811, 0.4288], ["O", "4e", 0.275, 0.0092, 0.5631], ["O", "4e", 0.3323, 0.2442, 0.8087]], "relaxed_in": "AM05", "starting_structure": "a measured one from the Crystallography Open Database", "before_relaxation": {"space_group": "P2_1/c", "cell": {"a": 6.096, "b": 7.681, "c": 11.902, "beta": 117.77}, "sites": [["Ba", "4e", 0.0285, 0.0002, 0.3006], ["Ba", "4e", 0.31, 0.1588, 0.0754], ["Ti", "4e", 0.3413, 0.7202, 0.0824], ["O", "4e", 0.1445, 0.6757, 0.6396], ["O", "4e", 0.2505, 0.6801, 0.4267], ["O", "4e", 0.2872, 0.0066, 0.569], ["O", "4e", 0.3333, 0.2366, 0.8143]]}}, "measured": ["Measured at an unlisted temperature: a = 6.096 Å, b = 7.681 Å, c = 11.902 Å and β = 117.77° (Wu and Brown, Acta Crystallographica B 29, 2009, 1973; COD 2107242). The relaxed volume is 0.1% smaller. In the measured cell, the relaxed fractional coordinates put every atom within 0.09 Å of its measured place."], "notes_on_the_results": {"notes": ["Relaxed Ba₂TiO₄: space group P2_1/c, 28 atoms in the primitive cell, 17.59 Å³ per atom, 5.21 g/cm³", "Neighbours: Ba1 has 8 O at 2.69 to 2.94 Å. Ba2 has 7 O at 2.53 to 3.27 Å [1 more O at 3.49 Å]. Ti has 4 O (1 at 1.79 and 3 at 1.82 Å) [TiO₄ tetrahedron, angles 105 to 113°]. O1 and O2 have 1 Ti at 1.82 Å and 4 Ba at 2.65 to 3.07 Å. O3 has 1 Ti at 1.79 Å and 3 Ba (1 at 2.53, 1 at 2.76 and 1 at 2.94 Å). O4 has 1 Ti at 1.82 Å and 4 Ba (3 at 2.69 to 2.81 and 1 at 3.27 Å). The shortest Ba–Ti distance is 3.38 Å and Ba–Ba 3.88 Å.", "Elemental O couldn't be calculated in AM05, so there is no formation energy.", "Magnetism: no moments survive from a start with parallel spins.", "Band gap (AM05): 4.33 eV, indirect, from the zone-boundary point k = (0.5, 0, 0) to Γ. The least direct gap is 4.45 eV, at Γ. Here k is in the reciprocal axes of the conventional cell."]}, "run_times": {"this_calculation": ["VASP, AM05 single point, 2 runs (28 atoms): 77 s (12 k-points, spin-polarised, light settings) and 4.4 min (40 k-points) on 32 vCPUs.", "The learned potential PET-OMat, finite-difference Hessian to precondition DFT's relaxation (28 atoms): 11 s on 4 vCPUs (Intel Xeon).", "VASP, AM05 relaxation (28 atoms, 12 k-points, 5 steps): 7.1 min on 32 vCPUs (AMD EPYC).", "VASP, AM05 single point with band energies (28 atoms, 24 k-points, bands at 114 k-points): 16 min on 32 vCPUs (AMD EPYC).", "Together these used 16 vCPU-hours."]}}